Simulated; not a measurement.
{"formula": "AgScP2Se6", "space_group": "P-31c", "property": "point defect", "of": {"defect": "interstitial H"}, "method": {"name": "HSE06 supercell at one k-point, with the atoms held where r²SCAN+rVV10 left them after a search in PBEsol, and corrected for its size", "program": "VASP 6.6.1, with our DFT code for the band gap and the permittivities, and pydefect 0.10.1 for the correction", "known_error": "Hydrogen's levels were 0.09 eV from measured ones on average in eight semiconductors."}, "notes": ["Charges from +1 to −1 were calculated, in a supercell of 60 atoms whose images lie 11.2 Å apart. There, at one mean-value k-point, away from Γ, VASP relaxed 13 defect structures with PBEsol, and then, with r²SCAN+rVV10, the best at each charge that the defect held. A relaxation stops, often at its first step in the second functional, once it is predicted to gain under 4 meV more in the first or 8 meV in the second, and that gain is counted. One that runs out of steps may have up to 50 meV left. The size correction (after Kumagai and Oba) uses a static permittivity of 6.2 to 14.7 by axis.", "Only its likeliest places were calculated, so a lower one may have been missed. Only the nearest neighbours are listed, so longer bonds may be left out.", "The remaining notes are on the crystal's structure and ground state.", "r²SCAN+rVV10 puts Cu's and Ag's filled d levels too high, so such a compound's gap is typically 0.6 to 1.1 eV too narrow, and can close."], "values": {"host_band_gap_eV": 2.39, "stable_charges": [1, -1], "transition_levels": [{"charges": "+1/-1", "above_valence_band_eV": 1.11, "below_conduction_band_eV": 1.28}]}, "structure": {"cell": {"a": 6.465, "c": 13.42}, "sites": [["Ag", "2c", "1/3", "2/3", 0.25], ["Sc", "2a", 0, 0, 0.25], ["P", "4f", "1/3", "2/3", 0.6668], ["Se", "12i", 0.0212, 0.3308, 0.6194]], "relaxed_in": "r²SCAN+rVV10", "starting_structure": "a calculated one from the Materials Project"}, "ground_state": {"method": "r²SCAN+rVV10", "program": "our DFT code", "energy_above_hull_meV_per_atom": 0, "magnetic_order": "none"}, "notes_on_the_results": {"notes": ["VASP then ran HSE06 on three of the defect's structures and on the perfect cell, with the atoms held. Those are the states that were stable in r²SCAN or might become so, and the hybrid hasn't tested any other charge. The valence-band top is the perfect cell's highest level, moved by r²SCAN's step from its k-point to the true top, and the gap of 2.4 eV is HSE06's by our DFT code.", "As the Fermi level rises through the gap, the defect's charge goes from +1 to −1. (+1/−1) lies 1.11 eV above the valence-band top and 1.28 eV below the conduction-band bottom. It takes more than one electron at once (negative U), and there the charge 0 lies 0.66 eV higher.", "Counting from the valence-band top, the study from r²SCAN+rVV10's energies, in the same gap, has (+1/−1) at 1.01 eV.", "At a charge of +1, it has 1 Se at 1.51 Å. At a charge of −1, it has 1 P at 1.41 Å."]}, "run_times": {"this_property": ["Our DFT code, r²SCAN single point, 2 runs (20 atoms): 22 s (32 k-points) and 36 s (108 k-points) on 4 vCPUs (AMD EPYC).", "Our DFT code, r²SCAN single point with band energies, 3 runs (20 atoms, 32 k-points): from 12 s (bands at 40 k-points) to 18 s (bands at 45 k-points) on 16 vCPUs (AMD EPYC), summing to 43 s.", "Our DFT code, r²SCAN single point with band energies (20 atoms, 48 k-points, bands at 4 k-points): 37 s on 4 vCPUs (AMD EPYC).", "Our DFT code, HSE06 single point with band energies (20 atoms, 32 k-points, bands at 3 k-points): 3.2 min on 16 vCPUs (AMD EPYC).", "Our DFT code, r²SCAN DFPT Γ-point phonons, permittivity and Born charges with their ground state (20 atoms, 48 k-points, further k-points of its own for the field's response): 2.1 min on 16 vCPUs (AMD EPYC).", "pydefect, finite-size charge corrections, 15 runs: 2 to 3 s each on 4 vCPUs, summing to 35 s.", "Its runs, timed or not, include those on the perfect crystal, and the semilocal search for the defect's structures."]}}